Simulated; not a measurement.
{"formula": "Tb6Er2YSc3", "space_group": "C2/m", "property": "vacancy", "of": {"defect": "Sc vacancy", "site": ["Sc", "4h", 0, 0.1667, 0.5], "charge": 0}, "method": {"name": "r²SCAN supercell, relaxed in a fixed cell", "program": "our DFT code", "known_error": "In 25 pure metals the vacancy's energy was 0.3 eV from the measured one on average and up to 1.1 eV off; no alloy or metallic compound was checked, and of magnetic compounds only two oxides, whose O vacancies were 0.3 and 0.9 eV too high."}, "notes": ["It is in a ferrimagnetic supercell of 48 atoms that repeats every 12.1 Å.", "An element's sites are numbered in the order in which the structure lists them.", "The remaining notes are on the crystal's structure and ground state.", "Tb and Er are calculated as trivalent, with their 4f electrons held in the core, so those moments and levels are left out. Their PAW files are pslibrary's, regenerated with an added f projector that was set by agreement with VASP."], "caution": "Some of these results are doubtful; see the notes after them.", "values": {"formation_energy_with_its_atom_put_in_its_element_eV": 1.59, "the_same_with_no_atom_moved_eV": 1.81, "element_as": "hcp Sc (space group P6_3/mmc, ferromagnetic in r²SCAN, unlike the real metal; the moments lower that metal by about 40 meV per Sc atom)", "change_of_net_moment_without_4f_moments_muB": null}, "structure": {"cell": {"a": 6.079, "b": 10.52, "c": 11.572, "beta": 100.04}, "sites": [["Tb", "4i", 0.2485, 0, 0.7412], ["Tb", "8j", 0.2466, 0.3327, 0.7413], ["Er", "4g", 0, 0.3333, 0], ["Y", "2a", 0, 0, 0], ["Sc", "2d", 0, 0.5, 0.5], ["Sc", "4h", 0, 0.1667, 0.5]], "relaxed_in": "r²SCAN", "starting_structure": "a calculated one from the Alexandria database"}, "ground_state": {"method": "r²SCAN", "program": "our DFT code", "energy_above_hull_meV_per_atom": 77, "magnetic_order_without_4f_moments": "ferrimagnetic", "kind_of_order_is_decided_in_this_method": false}, "notes_on_the_results": {"notes": ["Those differ slightly, which adds to the error of any difference between the runs, and can by itself fail a check.", "Another defect let the crystal relax to a form that is 16 meV per atom lower, so the crystal is unstable at 0 K, and these numbers are for the undistorted form.", "Of the sites that DFT relaxed, the cheapest is Sc2.", "Relaxing moves the nearest atoms: 6 Tb by 0.06 Å inwards on average; 6 Sc by 0.17 Å outwards.", "The defect is counted from a perfect supercell that has only 2.7 μB at these runs' smearing and k-points, against 3.4 at the crystal's own, so its moment is unsure.", "A learned potential (PET-OMat) gave DFT its first guesses, and found no other low minimum by pushing the atoms around this vacancy. Also relaxed: Sc1, at the same energy (its largest move is Sc's 0.17 Å).", "The 4f electrons of Tb and Er are held in the core, so their moments are left out, and their number can't change beside a vacancy.", "The crystal lies above a mixture that has elemental Sc, so Sc's chemical potential in it may be above the element's, which would raise the energy by as much.", "The remaining notes are on the crystal's structure and ground state.", "The magnetic order is undecided, since the lowest states are too close to rank with confidence. DFT often gives a metal weak moments, outside its 4f shells, that the real one lacks, so this one's may not be real.", "Its lanthanide's own metal may have a lower magnetic order or stacking than we have counted, which could raise the energy above the hull slightly."]}, "run_times": {"this_property": ["The learned potential PET-OMat, relaxations of a supercell with a vacancy (47 atoms, 2 defect positions): 40 s on 16 vCPUs (AMD EPYC).", "Our DFT code, r²SCAN relaxation in a fixed cell, 3 runs (18 k-points, spin-polarised): from 6.2 min (47 atoms, 5 steps) to 14 min (47 atoms, 4 steps) on 16 vCPUs (Intel Xeon), summing to 31 min.", "Our DFT code, r²SCAN single point, 4 runs (spin-polarised): from 1.9 min (12 atoms, 72 k-points) to 46 min (47 atoms, 5×5×5 k-mesh) on 16 vCPUs, summing to 93 min.", "Our DFT code, r²SCAN single point, with its SCF unconverged, 2 runs (47 atoms, 18 k-points, spin-polarised): 25 to 27 min each on 16 vCPUs (Intel Xeon).", "Our DFT code, r²SCAN single point, 2 runs (47 atoms, 18 k-points, spin-polarised): 23 to 48 min each on 32 vCPUs (Intel Xeon).", "Together these used 85 vCPU-hours.", "Its runs, timed or not, include those on the perfect crystal, but not any shared ones behind its element's energy."]}}